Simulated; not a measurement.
{"formula": "Hf2Pt9Au", "space_group": "P4/mmm", "property": "electric field gradients and quadrupole couplings", "method": {"name": "r²SCAN", "program": "our DFT code", "known_error": "In our tests on 74 crystals, 83 quadrupole couplings of various elements lay typically 10% from the measured ones, and within 25% four times in five, though small ones can be far off."}, "notes": ["The gradients are for atoms at rest. Vzz is the tensor's principal value of largest size. A coupling is the size of eQVzz/h, for the isotope's tabulated quadrupole moment Q (Stone, IAEA, INDC(NDS)-0833, 2021). A site's number counts its element's sites in the structure's order. The gradients are calculated with harder PAW data than usual, which can change the gradients at elements other than Au by about a tenth.", "Spin–orbit coupling is left out, which can move the gradients at and beside Hf, Pt and Au. In our tests it moved some heavy elements' by next to nothing, and Bi's in Bi₂Se₃ by over half."], "caution": "Some of these results are doubtful; see the notes after them.", "values": {"sites": {"Hf": {"Vzz_1e21_V_per_m2": -1.62, "asymmetry": 0.0, "isotope": "177Hf", "quadrupole_coupling_size_MHz": 132, "highest_NQR_line_MHz": 28.3}}}, "structure": {"cell": {"a": 3.985, "c": 12.095}, "sites": [["Hf", "2g", 0, 0, 0.3294], ["Pt", "1c", 0.5, 0.5, 0], ["Pt", "2e", 0, 0.5, 0.5], ["Pt", "2h", 0.5, 0.5, 0.3359], ["Pt", "4i", 0, 0.5, 0.1718], ["Au", "1a", 0, 0, 0]], "relaxed_in": "r²SCAN", "starting_structure": "a calculated one from the Alexandria database"}, "ground_state": {"method": "r²SCAN", "program": "our DFT code", "energy_above_hull_meV_per_atom": 11, "magnetic_order": "none"}, "notes_on_the_results": {"notes": ["In 10²¹ V/m², Vzz comes out as +3.14 (asymmetry 0.00) at Pt1. That isn't given as a value, since it changes much with the k-points.", "At Au, a coarser mesh of k-points changes the gradient by 19%.", "By Löwdin's projections, Au's d orbitals hold 9.68 electrons, and dxy + dx²−y² − (dxz + dyz)/2 − dz² is −0.03, with z along the axis of Vzz. These counts move charge from anions to cations, so they compare only between sites with like neighbours, and to about 0.03 electron. A positive imbalance makes Vzz more positive, but uneven p orbitals, which aren't counted, often outweigh it.", "The gradient at Pt2, Pt3 and Pt4 is what is left of large parts that cancel. In our repeats of gradients over 0.3 × 10²¹ V/m² that passed our other checks, our DFT code's and VASP's sizes differed by over a quarter at 3 of 36 sites of Pd and 12 of 55 of Pt.", "At Hf, Pt2, Pt3 and Pt4, a coarser mesh of k-points may change the gradient by up to a quarter, or by 0.04 × 10²¹ V/m² where it is small."]}, "run_times": {"this_property": ["Our DFT code, r²SCAN single point with electric field gradients (12 atoms, 972 k-points, 800 eV cutoff): 57 s on 16 vCPUs (AMD EPYC).", "Our DFT code, r²SCAN single point with electric field gradients (12 atoms, 486 k-points, 800 eV cutoff): 97 s on 4 vCPUs (AMD EPYC).", "Our DFT code, r²SCAN single point (12 atoms, 486 k-points): 36 s on 4 vCPUs (AMD EPYC).", "Together these used 24 vCPU-minutes."]}}